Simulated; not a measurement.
{"formula": "Zn2Ti3O8", "space_group": "C2/m", "property": "phonon spectrum", "method": {"name": "harmonic phonons by finite displacements in r²SCAN", "program": "Our DFT code for the forces and phonopy 4.13 for the interpolation, with our own scripts for the force constants and sums", "known_error": "In our tests of r²SCAN, 11 of 136 crystals with a measured structure had an imaginary mode, and in 7 crystals whose lowest mode was at 20i to 73i cm⁻¹, VASP's lay within 9 cm⁻¹ of it."}, "notes": ["The force constants are from frozen waves at 6 distinct wavevectors, on a superlattice that is at least 10 Å across.", "The LO–TO splitting is from Born charges and ε∞ found by perturbation theory in our DFT code with r²SCAN.", "The optical frequencies at Γ are without the shift of the longitudinal modes.", "The zone's boundary is listed only where a wave doubles the cell.", "The dispersion's lines are in the reciprocal axes of the conventional cell, and run from Γ up to the wave that doubles the primitive cell. A point with * is interpolated, which is least sure for the lowest branches, and can make a real mode imaginary. At ζ = 0 the longitudinal modes have their shift for that direction. A mode with * that lies below the lowest calculated one may be the interpolation's own error.", "A negative frequency is an imaginary one.", "Wavevectors q are in the reciprocal axes of the conventional cell.", "The remaining notes are on the crystal's structure and ground state.", "The gap in r²SCAN is typically 20 to 30% too narrow, by our tests."], "caution": "Some of these results are doubtful; see the notes after them.", "structure": {"cell": {"a": 10.193, "b": 5.997, "c": 5.074, "beta": 111.5}, "sites": [["Zn", "4i", 0.3157, 0, 0.846], ["Ti", "2a", 0, 0, 0], ["Ti", "4h", 0, 0.2661, 0.5], ["O", "4i", 0.1112, 0, 0.7495], ["O", "4i", 0.3898, 0, 0.2744], ["O", "8j", 0.1062, 0.2319, 0.2573]], "relaxed_in": "r²SCAN", "starting_structure": "a calculated one from the Alexandria database"}, "values": {"has_imaginary_modes": true, "most_imaginary_frequency_cm-1": -34, "most_imaginary_at": "q = (1/2, 1/2, 0)", "highest_frequency_cm-1": 751, "optical_frequencies_at_gamma_cm-1": [70, 80, 135, 152, 155, 165, 191, 204, 211, 215, 258, 290, 294, 339, 348, 361, 370, 381, 411, 417, 435, 443, 445, 454, 467, 477, 534, 537, 542, 584, 584, 593, 650, 668, 684, 716], "highest_longitudinal_frequency_at_gamma_cm-1": 751, "frequencies_at_zone_boundary_cm-1": {"q = (1/2, 1/2, 0)": [-34, 84, 104, 107, 127, 128, 151, 164, 180, 188, 253, 253, 263, 268, 279, 298, 362, 366, 384, 386, 393, 398, 408, 438, 447, 449, 452, 455, 530, 540, 551, 571, 575, 613, 652, 672, 681, 697, 724], "q = (1, 0, 0)": [28, 57, 90, 104, 136, 141, 150, 159, 179, 191, 207, 223, 229, 264, 298, 299, 315, 359, 368, 373, 397, 407, 413, 430, 435, 445, 454, 454, 476, 562, 564, 568, 576, 611, 632, 652, 681, 719, 731], "q = (1, 0, 1/2)": [61, 75, 110, 123, 131, 142, 143, 146, 166, 186, 195, 267, 270, 292, 298, 312, 322, 328, 344, 384, 384, 400, 417, 435, 436, 441, 466, 490, 553, 556, 559, 574, 588, 589, 659, 660, 665, 701, 713], "q = (0, 0, 1/2)": [62, 95, 98, 102, 127, 131, 134, 138, 152, 199, 215, 261, 274, 280, 282, 297, 304, 328, 365, 369, 389, 401, 419, 428, 447, 449, 466, 516, 527, 531, 533, 543, 588, 594, 665, 668, 707, 726, 728], "q = (1/2, 1/2, 1/2)": [81, 94, 108, 109, 139, 141, 155, 159, 163, 201, 226, 260, 266, 299, 315, 328, 335, 351, 364, 370, 384, 393, 402, 410, 419, 446, 453, 477, 512, 532, 563, 583, 583, 595, 660, 680, 681, 707, 722]}, "dispersion_cm-1": {"(ζ, 0, 0)": {"ζ = 0": [0, 0, 0, 70, 80, 135, 152, 155, 190, 191, 204, 211, 230, 258, 290, 294, 339, 350, 361, 370, 381, 411, 417, 435, 445, 447, 454, 467, 477, 534, 537, 581, 584, 584, 650, 652, 684, 716, 731], "ζ = 1/3*": [-22, 26, 72, 75, 90, 135, 146, 157, 184, 191, 209, 210, 234, 261, 292, 294, 331, 354, 366, 368, 385, 411, 412, 432, 445, 448, 453, 464, 478, 539, 543, 571, 582, 600, 644, 651, 686, 716, 732], "ζ = 1/2*": [-7, 32, 77, 98, 107, 136, 142, 158, 179, 190, 209, 213, 236, 262, 294, 295, 324, 357, 367, 369, 389, 409, 412, 431, 443, 450, 452, 461, 478, 543, 553, 568, 579, 608, 637, 652, 685, 717, 732], "ζ = 1": [28, 57, 90, 104, 136, 141, 150, 159, 179, 191, 207, 223, 229, 264, 298, 299, 315, 359, 368, 373, 397, 407, 413, 430, 435, 445, 454, 454, 476, 562, 564, 568, 576, 611, 632, 652, 681, 719, 731]}, "(0, ζ, 0)": {"ζ = 0": [0, 0, 0, 70, 80, 135, 152, 161, 165, 191, 204, 211, 215, 284, 290, 339, 348, 353, 370, 381, 411, 417, 428, 435, 443, 454, 467, 477, 526, 534, 542, 584, 584, 593, 637, 668, 684, 716, 746], "ζ = 1/2*": [-38, 77, 108, 116, 123, 131, 156, 163, 176, 187, 241, 260, 261, 265, 287, 299, 364, 366, 375, 382, 396, 403, 405, 441, 443, 452, 453, 455, 528, 550, 551, 569, 575, 612, 655, 673, 674, 697, 729], "ζ = 7/12*": [-39, 89, 104, 120, 130, 130, 154, 156, 183, 191, 244, 249, 263, 267, 282, 301, 361, 367, 378, 386, 394, 404, 407, 439, 442, 449, 452, 454, 527, 537, 551, 570, 579, 610, 655, 670, 686, 689, 724], "ζ = 1": [28, 57, 90, 104, 136, 141, 150, 159, 179, 191, 207, 223, 229, 264, 298, 299, 315, 359, 368, 373, 397, 407, 413, 430, 435, 445, 454, 454, 476, 562, 564, 568, 576, 611, 632, 652, 681, 719, 731]}, "(0, 0, ζ)": {"ζ = 0": [0, 0, 0, 80, 103, 135, 152, 155, 169, 191, 211, 215, 258, 290, 294, 338, 339, 361, 370, 381, 411, 417, 435, 441, 445, 454, 455, 477, 534, 535, 537, 544, 584, 584, 650, 664, 684, 716, 742], "ζ = 1/4*": [51, 56, 87, 105, 127, 132, 142, 154, 176, 183, 198, 220, 252, 270, 295, 315, 335, 363, 369, 384, 405, 408, 420, 422, 443, 448, 462, 505, 521, 538, 538, 548, 583, 583, 662, 665, 697, 716, 740], "ζ = 1/2": [62, 95, 98, 102, 127, 131, 134, 138, 152, 199, 215, 261, 274, 280, 282, 297, 304, 328, 365, 369, 389, 401, 419, 428, 447, 449, 466, 516, 527, 531, 533, 543, 588, 594, 665, 668, 707, 726, 728]}}, "density_of_states": {"bin_width_cm-1": 40, "percent_of_modes": [0, 2, 7, 9, 6, 4, 6, 5, 6, 8, 9, 8, 3, 6, 6, 2, 5, 6, 2], "percent_imaginary": 0.2}, "mean_frequency_cm-1": null, "zero_point_energy_meV_per_atom": null, "vibrational_entropy_J_per_K_mol_atoms": null, "isochoric_heat_capacity_J_per_K_mol_atoms": null}, "ground_state": {"method": "r²SCAN", "program": "our DFT code", "energy_above_hull_meV_per_atom": 47, "magnetic_order": "none"}, "notes_on_the_results": {"notes": ["There are imaginary modes at 1 of the 6 wavevectors that were calculated. The lowest calculated mode is 34i cm⁻¹ at q = (1/2, 1/2, 0). It has 98% of its kinetic energy on Ti. Ti moves furthest. So the crystal would distort at 0 K, unless zero-point motion prevents it. Heat can make such a structure stable, which harmonic phonons can't show.", "The sums over the modes don't count as values, since they need every mode to be real. With every imaginary mode, which is 0.2% of all, taken as a real one of the same size, the sums over the zone give a mean frequency of 374 cm⁻¹, a zero-point energy of 69.5 meV per atom, and at 298 K an entropy of 18.3 and a heat capacity of 18.7 J/(K·mol of atoms). The lowest gap in the spectrum runs from 615 to 624 cm⁻¹.", "The remaining notes are on the crystal's structure and ground state.", "The crystal lies 47 meV per atom above another structure of this formula, one from the Materials Project in space group P4_332."]}, "run_times": {"this_property": ["Our DFT code, r²SCAN single point, 27 runs (13 atoms, 144 k-points): 17 to 44 s each on 4 vCPUs (AMD EPYC), summing to 13 min.", "Our DFT code, r²SCAN single point, 79 runs (26 atoms, 72 k-points): 14 to 50 s each on 16 vCPUs, summing to 32 min.", "Our DFT code, r²SCAN DFPT permittivity and Born charges with their ground state (13 atoms, 120 k-points, further k-points of its own for the field's response): 11 s on 16 vCPUs (AMD EPYC).", "phonopy, phonon spectrum and thermal properties from given force constants (13 atoms): 4 s on 4 vCPUs (AMD EPYC).", "phonopy, phonon density of states from given force constants (13 atoms): 3 s on 4 vCPUs (AMD EPYC).", "phonopy, phonon dispersion from given force constants (13 atoms): 1 s on 4 vCPUs (AMD EPYC).", "Together these used 9.6 vCPU-hours."]}}